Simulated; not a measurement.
{"formula": "RbKGa2F8", "space_group": "I-4", "property": "relaxed structure and formation energy", "method": {"name": "r²SCAN", "program": "dft", "known_error": "On oxides and halides in our tests, it missed measured formation enthalpies by 0.07 eV per atom and volumes by 1% on average. Its competing phases and elements may have used any of our builds. Put on one zero, their energies agreed within 0.13 meV per atom in nine of ten, but about one magnetic run in fifty ended in another state."}, "notes": ["A learned potential took the relaxation's first steps, and DFT finished it. No distortion of lower symmetry was looked for, except any that an order of spins or orbitals brings, so the crystal may be unstable against one.", "The hull is built from a list of measured and predicted phases of these elements, in the same method. Most of those were relaxed by a learned potential and then loosely by DFT, which in a few left the potential's cell as it was.", "A label such as Ga1 counts that element's sites, in the structure's order.", "The formation energy is relative to bcc Rb, bcc K, α-Ga and F₂ molecules.", "Our list of phases has no other structure of this formula, so none was compared.", "The gap of a halide in r²SCAN is typically 25 to 35% too narrow, by our tests."], "values": {"formation_energy_eV_per_atom": -2.962, "energy_above_hull_meV_per_atom": 64, "cohesive_energy_eV_per_atom": 4.15, "band_gap_eV": 6.71, "gap_is_direct": true, "least_direct_gap_eV": 6.71, "density_g_per_cm3": 3.48, "volume_Å3_per_atom": 16.53, "magnetic_order": "none", "dimensions_of_bonding": 3, "is_polar": false, "nearest_neighbours_Å": {"Ga–F": 1.78, "K–F": 2.71, "Rb–F": 2.79}, "neighbours": {"Rb": "8 F (4 at 2.79 and 4 at 2.81 Å) [RbF₈ triangular dodecahedron]", "K": "8 F (4 at 2.71 and 4 at 2.76 Å) [distorted KF₈ triangular dodecahedron]", "Ga1": "4 F at 1.78 Å [GaF₄ tetrahedron]", "Ga2": "4 F at 1.78 Å [GaF₄ tetrahedron, angles 107 to 114°]", "F1": "1 Ga at 1.78 Å, 1 K at 2.71 Å and 1 Rb at 2.81 Å", "F2": "1 Ga at 1.78 Å, 1 K at 2.76 Å and 1 Rb at 2.79 Å"}, "lowest_mixture_of_other_formulas": [{"formula": "KGaF4", "space_group": "Pnma", "share_of_atoms": 0.5, "formation_energy_eV_per_atom": -3.027, "structure_is_from": "the Materials Project"}, {"formula": "RbGaF4", "space_group": "Pmmn", "share_of_atoms": 0.5, "formation_energy_eV_per_atom": -3.024, "structure_is_by_analogy": true}], "energy_above_that_mixture_meV_per_atom": 64}, "structure": {"cell": {"a": 5.731, "c": 12.083}, "sites": [["Rb", "2a", 0, 0, 0], ["K", "2c", 0, 0.5, 0.25], ["Ga", "2b", 0, 0, 0.5], ["Ga", "2d", 0, 0.5, 0.75], ["F", "8g", 0.1377, 0.2181, 0.4173], ["F", "8g", 0.1559, 0.7093, 0.8302]], "relaxed_in": "r²SCAN", "before_relaxation": {"source": "a calculated one from the Alexandria database", "space_group": "I-4", "cell": {"a": 5.826, "c": 12.52}, "sites": [["Rb", "2a", 0, 0, 0], ["K", "2c", 0, 0.5, 0.25], ["Ga", "2b", 0, 0, 0.5], ["Ga", "2d", 0, 0.5, 0.75], ["F", "8g", 0.1327, 0.2206, 0.4194], ["F", "8g", 0.148, 0.7144, 0.8281]]}}, "notes_on_the_results": {"notes": ["No moments survive from a start with parallel spins.", "The band gap is direct, at Γ."]}, "run_times": {"relaxation_and_ground_state": ["The learned potential PET-MAD, first guess at the structure, which DFT may not use (12 atoms): 14 s on 4 vCPUs (AMD EPYC).", "r²SCAN single point, 2 runs (12 atoms): 20 s (4×4×4 k-mesh, spin-polarised) and 24 s (200 k-points) on 4 vCPUs (Intel Xeon).", "r²SCAN relaxation (12 atoms, 4×4×4 k-mesh, 6 steps): 21 s on 4 vCPUs (Intel Xeon).", "r²SCAN single point with band energies, 2 runs (12 atoms, 4×4×4 k-mesh): 10 s (bands at 3 k-points) and 30 s (bands at 62 k-points) on 4 vCPUs (Intel Xeon).", "Together these used 7.9 vCPU-minutes."]}}